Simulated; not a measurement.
{"layers_of": "H", "formula": "H", "series": "Only the coverage changes.", "face": "IrSi(011)", "about": "Part of a network of reactions for the thermal atomic layer deposition of IrSi on itself. The slab was cut from the crystal at rev-vdW-DF2's lattice (a = 5.556, b = 3.295, c = 6.265 Å), and is 7.4 Å thick, with its lowest 50% of atoms held and Si outermost. In rev-vdW-DF2 it had the lowest surface energy, by only 1 to 3%, of 38 endings of 9 low-index faces that aren't polar, each in its smallest cell, at chemical potentials midway between those of the film's equilibria with its two neighbouring solids. In rev-vdW-DF2's tests of this slab with Cl, CO and an adatom, a finer k-mesh than the energies' moved an energy of adsorption by up to 0.03 eV (1.6%), and more held layers by 0.07 eV (4.1%), where the percentages are of those energies' mean size.", "method": "Plane-wave PAW DFT in our DFT code. rev-vdW-DF2 made the structures and vibrations, from starts that learned potentials proposed, and r²SCAN+rVV10, optB88-vdW and RPBE are single points on those structures. optB88-vdW is close kin to rev-vdW-DF2, so their agreement shows little. RPBE has no dispersion, so it binds large fragments too weakly, to the slab and to each other. A star marks what is adsorbed. Energies are electronic, with no zero-point energy unless they say so. PET-MAD ran with D3 dispersion. The slab is Ir48Si48, with its lowest 48 atoms held, in a cell of 1.57 nm² by 22.5 Å, with a dipole correction. Its k-mesh is 2×2 shifted for structures and 2×2 shifted for energies, which are extrapolated from a Gaussian smearing of 0.2 eV. Each energy had a search for lower electronic states. rev-vdW-DF2's also tested for a magnet, and the other methods have spin only where it found one. Each layer is the lowest that was found with every copy whole and touching the slab, and with no atom of the slab over about 1.8 Å from its site. It has to repeat with the cell, so an order that doesn't fit is missed. Copies may not come within bonding distance, of about 1.25 single bonds, except by metal, Si or B atoms, or as bare P. Nothing here tests a layer against breaking up, or against a compound of the film.", "known_errors": ["Against 9 binding energies of H, O and small molecules on Ru, Rh and Ir, derived from measurements, the mean absolute error was 0.33 eV (29% of the mean size) in rev-vdW-DF2, 0.49 (43%) in r²SCAN+rVV10, 0.33 (29%) in optB88-vdW and 0.29 (25%) in RPBE. In rev-vdW-DF2, all of them were too strong. RPBE's error is mostly that of NH₃ and two alkanes, which it binds too weakly or not at all. In rev-vdW-DF2, 7 differences between them of over 0.2 eV (0.61 on average) were 25% off, and 100% had the right sign. So rev-vdW-DF2 missed our pass mark (0.2 eV and 25%, with differences under 50% off and 85% right in sign). Trends between faces are barely tested. No measured case had a halogen, a precursor or a large ligand, or was on Mo or a compound.", "Against the 7 densest layers seen in vacuum on Ru and Rh, the mean absolute error was 0.10 of a layer (17% of the mean size) in rev-vdW-DF2, 0.14 (23%) in r²SCAN+rVV10, 0.10 (17%) in optB88-vdW and 0.08 (14%) in RPBE. Ours end where one more molecule binds by under 30 kT, partly at assumed temperatures, and Cl's and Br's were 56% and 31% too dense in rev-vdW-DF2, though slow sticking may limit the measured ones. Against 2 measured falls of binding with coverage on Ru, the mean absolute error was 0.18 eV (41% of the mean size) in rev-vdW-DF2, 0.15 (34%) in r²SCAN+rVV10, 0.18 (40%) in optB88-vdW and 0.07 (16%) in RPBE. So rev-vdW-DF2 met our pass mark (20% in the layers, and 0.2 eV and 50% in the falls). No measured case was of a large ligand, or on Mo or a compound.", "For 42 random fragments and faces, a search twice as long from another seed differed by 0.010 eV a copy on average over 216 counts (4% of their mean change with coverage), and 0.24 at worst, where no atom of the slab had moved by over 0.8 Å. Where one had, it was 0.037 eV a copy on average over 69 counts (11% of their mean change with coverage), and 0.23 at worst.", "In 54 random cases with no spin in the narrower cells, VASP's r²SCAN+rVV10 gave the changes in a copy's mean energy with coverage within 0.011 eV of this program's on average (2.4% of their mean size), and 0.05 eV at worst."], "search": "At each count the learned potential PET-MAD began 64 to 96 relaxations, of ordered and random arrangements and of changes to the lowest. Another learned potential also ranked the lowest, with short anneals. DFT relaxed up to 7 of each count, and a lower one may exist.", "reaction": "½ H2(g) → H*", "how_to_read": "A further copy's energy is the mean for those added since the row before. Structures have z from the clean slab's highest atom. Only the last listed copy vibrates, with everything else still, and it needn't be a typical one.", "clean_face_in_rev-vdW-DF2": {"sides_Å": [[13.18, 0.0], [-5.57, 11.94]], "repeats_of_its_smallest_cell": 4, "work_function_eV": 4.95, "highest_atoms_Å": "Si 3.93 8.14 -1.54; Si -0.75 11.13 -1.54; Si 8.62 5.16 -1.54; Si 0.13 2.17 -1.54; Si 5.28 11.49 -1.54; Si 6.16 2.53 -1.54; Si -3.21 8.50 -1.54; Si 1.47 5.52 -1.54; Ir 6.87 0.32 -0.82; Ir 2.18 3.30 -0.82; Ir 5.99 9.27 -0.82; Ir -2.50 6.29 -0.82; Ir 1.63 7.85 -0.82; Ir -3.06 10.84 -0.82; Ir 6.31 4.87 -0.82; Ir 11.00 1.88 -0.82; Ir 7.51 11.87 -0.60; Ir 8.39 2.92 -0.60; Ir -0.98 8.88 -0.60; Ir 3.71 5.90 -0.60; Ir 3.34 10.33 -0.60; Ir 4.22 1.38 -0.60; Ir 8.02 7.35 -0.60; Ir -0.47 4.36 -0.60; Si 1.00 10.04 0.00; Si 1.89 1.09 0.00; Si 5.69 7.06 0.00; Si 10.38 4.07 0.00; Si 9.12 0.68 0.00; Si 4.43 3.66 0.00; Si 8.24 9.63 0.00; Si -0.25 6.65 0.00"}, "layers": [{"copies": 1, "per_nm²": 0.6, "each_further_copy_eV": {"rev-vdW-DF2": -0.36, "r²SCAN+rVV10": -0.53, "optB88-vdW": -0.29, "RPBE": -0.23, "range": "0.30 eV, 85% of their mean size (0.24 eV without RPBE)", "signs": "agree"}, "in_rev-vdW-DF2": {"copies_by_their_bonds": {"H to 1 Ir": 1}, "bonds_to_the_slab_Å": {"H–Ir": "1.60"}, "mean_bader_charge_e": -0.07, "work_function_eV": 4.9, "largest_move_of_a_slab_atom_Å": 0.17, "the_last_copy's_wavenumbers_cm-1": "437 459 2080", "structure_Å": "H 1.73 3.56 0.86"}}, {"copies": 4, "per_nm²": 2.5, "each_further_copy_eV": {"rev-vdW-DF2": -0.46, "r²SCAN+rVV10": -0.6, "optB88-vdW": -0.44, "RPBE": -0.37, "range": "0.23 eV, 49% of their mean size (0.16 eV without RPBE)", "signs": "agree"}, "mean_of_all_copies_eV": {"rev-vdW-DF2": -0.44, "r²SCAN+rVV10": -0.58, "optB88-vdW": -0.4, "RPBE": -0.33}, "in_rev-vdW-DF2": {"copies_by_their_bonds": {"H to 1 Ir": 2, "H to 1 Si": 2}, "bonds_to_the_slab_Å": {"H–Ir": "1.60", "H–Si": "1.50"}, "to_the_nearest_other_copy_Å": "2.56 to 2.57", "mean_bader_charge_e": -0.35, "work_function_eV": 4.99, "largest_move_of_a_slab_atom_Å": 0.23, "the_last_copy_is_bonded": "H to 1 Si", "the_last_copy's_wavenumbers_cm-1": "547 676 2059", "structure_Å": "H 1.78 3.43 0.76; H -2.79 10.60 0.73; H 1.73 1.03 1.68; H 8.28 9.51 1.70"}}, {"copies": 12, "per_nm²": 7.6, "each_further_copy_eV": {"rev-vdW-DF2": -0.49, "r²SCAN+rVV10": -0.64, "optB88-vdW": -0.46, "RPBE": -0.39, "range": "0.25 eV, 51% of their mean size (0.18 eV without RPBE)", "signs": "agree"}, "mean_of_all_copies_eV": {"rev-vdW-DF2": -0.48, "r²SCAN+rVV10": -0.62, "optB88-vdW": -0.44, "RPBE": -0.37}, "in_rev-vdW-DF2": {"copies_by_their_bonds": {"H to 1 Si": 6, "H to 1 Ir": 6}, "bonds_to_the_slab_Å": {"H–Ir": "1.60", "H–Si": "1.50"}, "to_the_nearest_other_copy_Å": "2.58 to 2.60", "mean_bader_charge_e": -0.35, "work_function_eV": 5.07, "largest_move_of_a_slab_atom_Å": 0.28, "the_last_copy_is_bonded": "H to 1 Si", "the_last_copy's_wavenumbers_cm-1": "559 689 2065", "structure_Å": "H 9.11 0.46 1.63; H 1.72 3.37 0.71; H 1.85 7.56 0.70; H 0.79 9.94 1.64; H 1.69 0.95 1.64; H -2.88 6.37 0.67; H 6.49 0.42 0.69; H 11.25 1.57 0.66; H -2.81 10.51 0.68; H 10.21 3.95 1.62; H 8.24 9.42 1.65; H -0.30 6.43 1.63"}}, {"copies": 16, "per_nm²": 10.2, "each_further_copy_eV": {"rev-vdW-DF2": -0.54, "r²SCAN+rVV10": -0.67, "optB88-vdW": -0.51, "RPBE": -0.44, "range": "0.23 eV, 43% of their mean size (0.16 eV without RPBE)", "signs": "agree"}, "mean_of_all_copies_eV": {"rev-vdW-DF2": -0.49, "r²SCAN+rVV10": -0.63, "optB88-vdW": -0.46, "RPBE": -0.39}, "in_rev-vdW-DF2": {"copies_by_their_bonds": {"H to 1 Si": 8, "H to 1 Ir": 8}, "bonds_to_the_slab_Å": {"H–Ir": "1.60", "H–Si": "1.50"}, "to_the_nearest_other_copy_Å": "2.60 to 2.61", "mean_bader_charge_e": -0.35, "work_function_eV": 5.08, "largest_move_of_a_slab_atom_Å": 0.3, "the_last_copy_is_bonded": "H to 1 Si", "the_last_copy's_wavenumbers_cm-1": "559 687 2066", "structure_Å": "H 9.09 0.44 1.61; H 1.78 3.38 0.66; H 1.87 7.52 0.66; H 0.81 9.91 1.61; H 1.69 0.96 1.61; H -2.90 6.37 0.66; H 6.47 0.40 0.66; H 11.24 1.55 0.66; H -2.82 10.51 0.66; H 10.18 3.94 1.61; H 8.20 9.40 1.61; H -0.29 6.41 1.61; H 4.40 3.43 1.61; H 5.59 9.35 0.66; H 6.55 4.54 0.66; H 5.49 6.93 1.61"}}, {"copies": 20, "per_nm²": 12.7, "each_further_copy_eV": {"rev-vdW-DF2": -0.23, "r²SCAN+rVV10": -0.33, "optB88-vdW": -0.14, "RPBE": -0.08, "range": "0.25 eV, 128% of their mean size (0.19 eV without RPBE)", "signs": "agree"}, "mean_of_all_copies_eV": {"rev-vdW-DF2": -0.44, "r²SCAN+rVV10": -0.57, "optB88-vdW": -0.4, "RPBE": -0.33}, "in_rev-vdW-DF2": {"copies_by_their_bonds": {"H to 1 Ir": 12, "H to 1 Si": 8}, "bonds_to_the_slab_Å": {"H–Ir": "1.60 to 1.61", "H–Si": "1.49 to 1.50"}, "to_the_nearest_other_copy_Å": "2.32 to 2.62", "mean_bader_charge_e": -0.29, "work_function_eV": 5.0, "largest_move_of_a_slab_atom_Å": 0.46, "the_last_copy_is_bonded": "H to 1 Si", "the_last_copy's_wavenumbers_cm-1": "561 694 2066", "structure_Å": "H 6.43 0.33 0.62; H 1.70 0.85 1.56; H 1.85 3.26 0.65; H -2.84 10.44 0.62; H 6.52 4.44 0.71; H 0.69 9.89 1.60; H 8.97 0.37 1.59; H 8.22 9.32 1.58; H 3.39 10.13 0.79; H -0.40 4.16 0.78; H 5.38 6.86 1.63; H 11.11 1.51 0.70; H 1.83 7.42 0.68; H -0.38 6.35 1.57; H 8.08 7.13 0.80; H 10.08 3.92 1.61; H 5.64 9.20 0.69; H -2.83 6.25 0.64; H 12.90 -0.09 0.77; H 4.34 3.32 1.60"}}, {"copies": 24, "per_nm²": 15.3, "each_further_copy_eV": {"rev-vdW-DF2": -0.26, "r²SCAN+rVV10": -0.35, "optB88-vdW": -0.18, "RPBE": -0.11, "range": "0.24 eV, 107% of their mean size (0.17 eV without RPBE)", "signs": "agree"}, "mean_of_all_copies_eV": {"rev-vdW-DF2": -0.41, "r²SCAN+rVV10": -0.54, "optB88-vdW": -0.36, "RPBE": -0.29}, "in_rev-vdW-DF2": {"copies_by_their_bonds": {"H to 1 Ir": 16, "H to 1 Si": 8}, "bonds_to_the_slab_Å": {"H–Ir": "1.60 to 1.61", "H–Si": "1.49"}, "to_the_nearest_other_copy_Å": "2.33 to 2.39", "mean_bader_charge_e": -0.26, "work_function_eV": 4.94, "largest_move_of_a_slab_atom_Å": 0.51, "the_last_copy_is_bonded": "H to 1 Si", "the_last_copy's_wavenumbers_cm-1": "659 756 2102", "structure_Å": "H -0.43 4.08 0.76; H -0.36 6.26 1.58; H 9.01 0.29 1.58; H 6.38 4.47 0.67; H 8.06 7.06 0.76; H 7.24 11.78 0.76; H 1.80 3.19 0.67; H 6.48 0.21 0.67; H -1.25 8.80 0.76; H 1.58 0.83 1.58; H 5.38 6.80 1.58; H 3.38 10.05 0.76; H 8.13 9.24 1.58; H 4.33 3.27 1.58; H 1.69 7.46 0.67; H 3.43 5.81 0.76; H 5.60 9.17 0.67; H -2.99 10.44 0.67; H 4.26 1.09 0.76; H 0.70 9.78 1.58; H -2.89 6.18 0.67; H 11.07 1.49 0.67; H 8.12 2.83 0.76; H 10.07 3.81 1.58"}}, {"copies": 28, "per_nm²": 17.8, "each_further_copy_eV": {"rev-vdW-DF2": 0.34, "r²SCAN+rVV10": 0.32, "optB88-vdW": 0.37, "RPBE": 0.43, "range": "0.11 eV, 30% of their mean size (0.05 eV without RPBE)", "signs": "agree"}, "mean_of_all_copies_eV": {"rev-vdW-DF2": -0.3, "r²SCAN+rVV10": -0.41, "optB88-vdW": -0.26, "RPBE": -0.19}, "in_rev-vdW-DF2": {"copies_by_their_bonds": {"H to 1 Ir": 19, "H to 1 Si": 8, "H to 2 Ir": 1}, "bonds_to_the_slab_Å": {"H–Ir": "1.59 to 1.80", "H–Si": "1.49 to 1.50"}, "to_the_nearest_other_copy_Å": "1.60 to 2.49", "mean_bader_charge_e": -0.23, "work_function_eV": 4.68, "largest_move_of_a_slab_atom_Å": 0.46, "the_last_copy_is_bonded": "H to 1 Si", "the_last_copy's_wavenumbers_cm-1": "697 790 2076", "structure_Å": "H -2.20 8.11 0.58; H 2.49 5.12 0.59; H 7.01 1.57 0.20; H 6.29 11.09 0.57; H 3.46 9.98 0.78; H 8.14 6.99 0.77; H -0.38 4.01 0.77; H 4.30 1.04 0.78; H 6.32 -0.13 0.85; H 5.59 9.09 0.70; H -2.89 6.09 0.69; H 1.78 3.12 0.70; H -0.96 9.07 0.92; H 3.74 6.09 0.90; H 8.26 2.99 0.86; H 13.11 0.08 0.91; H 9.17 0.27 1.61; H 8.24 9.19 1.60; H -0.27 6.20 1.60; H 4.41 3.22 1.62; H 11.13 1.59 0.70; H -2.95 10.51 0.71; H 1.73 7.50 0.71; H 6.43 4.50 0.72; H 5.58 6.85 1.65; H 10.19 3.85 1.62; H 1.77 0.88 1.65; H 0.92 9.72 1.69"}}, {"copies": 32, "per_nm²": 20.3, "each_further_copy_eV": {"rev-vdW-DF2": 0.52, "r²SCAN+rVV10": 0.52, "optB88-vdW": 0.54, "RPBE": 0.62, "range": "0.10 eV, 18% of their mean size (0.02 eV without RPBE)", "signs": "agree"}, "mean_of_all_copies_eV": {"rev-vdW-DF2": -0.2, "r²SCAN+rVV10": -0.3, "optB88-vdW": -0.16, "RPBE": -0.09}, "in_rev-vdW-DF2": {"copies_by_their_bonds": {"H to 1 Ir": 24, "H to 1 Si": 8}, "bonds_to_the_slab_Å": {"H–Ir": "1.59 to 1.62", "H–Si": "1.50"}, "to_the_nearest_other_copy_Å": "1.53 to 2.15", "mean_bader_charge_e": -0.2, "work_function_eV": 4.35, "largest_move_of_a_slab_atom_Å": 0.29, "the_last_copy_is_bonded": "H to 1 Ir", "the_last_copy's_wavenumbers_cm-1": "500 555 2030", "structure_Å": "H 6.31 11.24 0.64; H 6.57 0.23 0.73; H 7.20 2.28 0.64; H 3.27 8.97 0.63; H 0.84 9.94 1.69; H 5.69 9.18 0.73; H 10.21 3.98 1.69; H 7.49 12.18 0.95; H -0.53 3.00 0.63; H 4.51 1.48 0.94; H 1.67 7.54 0.74; H 4.15 0.02 0.63; H 3.68 6.21 0.95; H 6.36 4.56 0.74; H 5.53 6.96 1.69; H 8.21 9.44 1.69; H 4.40 3.47 1.69; H -0.18 4.47 0.94; H 1.72 0.99 1.69; H -1.00 9.19 0.95; H 7.96 5.99 0.63; H -3.02 10.53 0.74; H 8.32 7.45 0.94; H 2.51 5.27 0.64; H 1.89 3.21 0.73; H -2.80 6.20 0.73; H -0.28 6.45 1.69; H 9.09 0.48 1.69; H 11.04 1.57 0.74; H 3.63 10.44 0.94; H 8.37 3.22 0.95; H -2.18 8.25 0.64"}}, {"copies": 36, "per_nm²": 22.9, "each_further_copy_eV": {"rev-vdW-DF2": 0.61, "r²SCAN+rVV10": 0.7, "optB88-vdW": 0.59, "RPBE": 0.69, "range": "0.11 eV, 17% of their mean size (0.11 eV without RPBE)", "signs": "agree"}, "mean_of_all_copies_eV": {"rev-vdW-DF2": -0.11, "r²SCAN+rVV10": -0.19, "optB88-vdW": -0.07, "RPBE": 0.0}, "in_rev-vdW-DF2": {"copies_by_their_bonds": {"H to 1 Ir": 23, "H to 1 Si": 8, "H to 2 Ir": 5}, "bonds_to_the_slab_Å": {"H–Ir": "1.59 to 1.81", "H–Si": "1.49 to 1.50"}, "to_the_nearest_other_copy_Å": "1.50 to 2.32", "mean_bader_charge_e": -0.19, "work_function_eV": 4.24, "largest_move_of_a_slab_atom_Å": 0.61, "the_last_copy_is_bonded": "H to 2 Ir", "the_last_copy's_wavenumbers_cm-1": "574 1021 1346", "structure_Å": "H 5.59 9.04 0.92; H 11.06 1.40 0.90; H 3.78 10.50 0.90; H 8.37 9.80 1.75; H 9.30 0.34 1.81; H 1.64 0.92 1.72; H -0.95 2.69 0.21; H 7.77 7.61 1.32; H 3.23 9.04 0.62; H -2.99 10.76 0.73; H 5.42 6.90 1.70; H 8.73 2.30 1.41; H 1.72 3.08 0.93; H 6.92 0.19 1.03; H 9.55 7.17 0.47; H -0.13 4.35 0.87; H -2.22 8.86 1.06; H 7.99 6.16 0.92; H 10.67 4.09 1.87; H 1.26 10.01 1.89; H 4.20 0.20 0.93; H 3.54 6.22 0.86; H 3.99 1.64 1.33; H 1.79 7.59 0.74; H -0.90 10.16 0.99; H 7.13 2.91 1.06; H 8.47 4.22 1.00; H 5.76 1.23 0.46; H -2.37 6.24 1.01; H -0.60 8.22 1.36; H 6.36 4.80 0.73; H 0.05 6.26 1.71; H 4.56 3.84 1.76; H 2.40 4.76 0.24; H 12.96 0.22 0.88; H 6.23 10.72 0.24"}}, {"copies": 37, "per_nm²": 23.5, "each_further_copy_eV": {"rev-vdW-DF2": 1.24, "r²SCAN+rVV10": 1.37, "optB88-vdW": 1.15, "RPBE": 1.41, "range": "0.26 eV, 20% of their mean size (0.22 eV without RPBE)", "signs": "agree"}, "mean_of_all_copies_eV": {"rev-vdW-DF2": -0.07, "r²SCAN+rVV10": -0.14, "optB88-vdW": -0.04, "RPBE": 0.04}, "in_rev-vdW-DF2": {"copies_by_their_bonds": {"H to 1 Ir": 28, "H to 1 Si": 8, "H to 2 Ir and 1 Si": 1}, "bonds_to_the_slab_Å": {"H–Ir": "1.59 to 1.87", "H–Si": "1.50 to 1.83"}, "to_the_nearest_other_copy_Å": "1.46 to 2.61", "copies_under_a_slab_atom": 1, "mean_bader_charge_e": -0.19, "work_function_eV": 4.32, "largest_move_of_a_slab_atom_Å": 0.66, "the_last_copy_is_bonded": "H to 2 Ir and 1 Si", "the_last_copy's_wavenumbers_cm-1": "795 1068 1299", "structure_Å": "H 6.26 11.84 1.01; H 6.69 0.40 0.86; H 7.10 2.82 0.95; H 3.32 9.09 0.68; H 1.18 10.15 1.86; H 5.84 9.42 0.95; H -0.07 1.26 0.96; H 8.36 4.20 0.95; H 10.54 4.16 1.85; H 7.89 11.30 1.35; H -0.47 3.16 0.73; H 4.71 1.57 0.90; H 1.63 7.75 0.73; H 4.25 0.20 0.71; H 3.71 7.22 1.05; H 6.35 4.84 0.73; H -1.00 10.17 0.94; H 5.94 7.17 1.89; H 8.57 9.38 1.72; H 4.72 3.39 1.69; H 0.00 4.55 0.92; H 2.12 1.18 1.87; H -0.63 8.29 1.32; H 8.05 6.16 0.72; H -3.00 10.82 0.73; H 8.53 7.56 0.92; H 4.15 5.33 1.41; H 2.00 3.39 0.90; H -2.25 8.79 0.95; H 2.46 5.80 1.09; H -2.70 6.36 0.87; H -0.04 6.38 1.72; H 9.36 0.43 1.69; H 11.02 1.83 0.73; H 3.79 10.51 0.93; H 8.72 2.31 1.31; H 2.91 6.89 -1.41"}}], "denser_layers": "The search stopped at our limit of 24 copies a nm². The last rows may lie past any real saturation.", "unevenness": "In rev-vdW-DF2 these counts lie above patches of a thinner and a denser layer: 4 (0.21 eV a cell). Either the copies gather into islands, or the cell or the search missed a lower arrangement.", "lower_structures": ["In rev-vdW-DF2, with 32 in the cell, a start in which two copies came within bonding distance ended 0.76 eV a cell lower, so that layer is at best metastable.", "In rev-vdW-DF2, with 36 in the cell, a start in which two copies came within bonding distance ended 1.15 eV a cell lower, so that layer is at best metastable.", "In rev-vdW-DF2, with 37 in the cell, a start in which two copies came within bonding distance ended 2.01 eV a cell lower, so that layer is at best metastable."], "whether_the_methods_agree_on_further_copies": {"margin_eV": 0.05, "on_each_member's_sign": {"agree": 10, "disagree": 0}, "on_each_pair's_order": {"agree": 42, "disagree": 0, "too_close_to_tell": 3}}, "doubts": ["Some of these results are doubtful; see the notes after them."], "notes_on_the_results": {"doubts": ["With 24 in the cell, the slab's top atoms have slid sideways together, by up to 0.4 Å. Whether a thicker slab would do so wasn't tested."]}, "run_times": ["a search for a fragment's layers with the learned potential PET-MAD (133 atoms): 2,887 s on 16 vCPUs (AMD EPYC).", "anneals by molecular dynamics, and relaxations with a learned potential, and not DFT, 10 runs (97 to 133 atoms): 92 to 171 s each on one shared H100.", "relaxations with a learned potential, and not DFT, 10 runs (97 to 133 atoms): 1 to 5 s each on one shared H100.", "rev-vdW-DF2 relaxation of a slab in our DFT code, 45 runs (96 to 133 atoms): 55 to 625 s each on 16 vCPUs (AMD EPYC).", "rev-vdW-DF2 single point on a slab in our DFT code, with a search for lower electronic states, 12 runs (96 to 133 atoms): 24 to 553 s each on 16 vCPUs (AMD EPYC, Intel Xeon).", "r²SCAN+rVV10 single point on a slab in our DFT code, with a search for lower electronic states, 11 runs (96 to 133 atoms): 126 to 249 s each on 16 vCPUs (AMD EPYC).", "optB88-vdW single point on a slab in our DFT code, with a search for lower electronic states, 11 runs (96 to 133 atoms): 24 to 61 s each on 16 vCPUs (AMD EPYC).", "RPBE single point on a slab in our DFT code, with a search for lower electronic states, 11 runs (96 to 133 atoms): 22 to 43 s each on 16 vCPUs (AMD EPYC).", "rev-vdW-DF2 force constants of an adsorbate by finite differences in our DFT code, 10 runs (97 to 133 atoms): 132 to 164 s each on 16 vCPUs (AMD EPYC)."]}